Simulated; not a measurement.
{"material": "amorphous SiO₂/largely crystalline HfO₂ with an oxide layer of 50% Dy and 50% Gd, at 3.6×10¹⁴ cations/cm²", "family": "thinner and thicker dipole layers between amorphous silica and largely crystalline hafnia", "design": {"dopant": "Dy", "codopant": "Gd", "share": 50, "cations": 4}, "added_cations_1e14_per_cm2": {"Dy": 1.81, "Gd": 1.81}, "method": "Learned potentials made this structure. NEP89 quenched the two films, and PET-MAD relaxed them, and then, with every mass set to 25 u, melted the middle of the stack at 5000 K, held it at 3200 K for 4.5 ps, cooled it to 1400 K in 9 ps and then to 100 K, and relaxed it. r²SCAN in VASP at 420 eV (PAW, Γ point, dipole correction) then relaxed it for up to 12 steps, towards 0.12 eV/Å. Atoms tagged 0 stayed where the potentials put them, and those tagged 2 moved as one body. A threshold shift is the vacuum step of a blank, which is the same stack with a layer of HfO₂, less this stack's. The learned potential is poor for open 4f shells, so it melted Y in place of Dy, and only the DFT relaxation tells the two apart. There Dy is trivalent, with its 4f electrons held in the core, so their levels are left out of the gap. The learned potential is poor for open 4f shells, so it melted Y in place of Gd, and only the DFT relaxation tells the two apart. There Gd is trivalent, with its 4f electrons held in the core, so their levels are left out of the gap. Our DFT code has no PAW file of Eu, Gd or Yb with 4f in the core, so VASP calculated these cells. The undoped ones are our DFT code's. The blank's layer has as many cations as this one. What HSE06 adds to the blank is taken from a blank with eight. No cell was tested for whether bonds still join the silica to the hafnia.", "check_against_measurements": "At this dose the method failed its check. With La, Al and Y, mean shifts from the blank were 0.165 V off, where predicting no shift gives 0.166, though the three came out in the measured order. From the stack with no layer, which wasn't the check's zero, they were 0.05 V off. The measured values were interpolated or scaled from other doses, and the other elements and quantities are unchecked at this one. Measured with Dy alone, in other stacks: about −0.25 V from a 1 nm cap, of which an unknown share reached the interface (Van Elshocht et al., Journal of Vacuum Science and Technology B 27, 209, 2009). Measured with Gd alone, in other stacks: about −0.35 V from a cap of unknown dose, though +0.11 V without the gate's silicon overlayer (Caraveo-Frescas et al., Applied Physics Letters, 2012).", "limits": "There is no silicon channel, gate metal or fixed charge, and the layer was put at the interface by hand. The potentials have no explicit long-range electrostatics. PET-MAD's energies favour large dipoles more than r²SCAN's do, so it probably exaggerates differences between layers. The slab's free faces can set its gap. The melt's height is fixed by an assumed volume for each oxide, which the added thickness mostly repeats.", "note": "This is one small glass. Its step scatters from glass to glass by 0.6 to 1.2 V, depending on the layer, so only the mean of many is a prediction. A state's shares are of its weight inside VASP's PAW spheres, and another division would give other shares.", "caution": "Some of these results are doubtful; see the notes after them.", "zero_of_the_shifts": "The blank only adds HfO₂ to HfO₂, which should shift nothing, yet its vacuum step lies 0.21 ± 0.05 V from that of the stack with no layer, for an unknown cause. So the zero of these shifts is unsure by about that much, and those from the blank were mostly more negative than the measured ones.", "threshold_shift_of_all_cells_V": {"mean": -0.305, "standard_error": 0.072, "cells": 127, "mean_from_the_stack_with_no_layer": -0.09}, "r2SCAN": {"vacuum_step_hafnia_less_silica_eV": -1.318, "slab_gap_eV": 4.04, "highest_filled_state_shares": {"O": 0.95, "Si": 0.0, "Hf": 0.05, "Gd": 0.0, "Dy": 0.0}, "lowest_empty_state_shares": {"O": 0.18, "Si": 0.0, "Hf": 0.8, "Gd": 0.01, "Dy": 0.01}, "threshold_shift_V": -0.534, "largest_force_left_eV_per_angstrom": 0.107, "dopants": {"Dy": {"effective_coordination_number": 5.02, "oxygen_bond_angstrom": 2.231, "share_of_its_oxygens_on_Si": 0.58, "share_of_its_oxygens_on_Hf": 0.75}, "Gd": {"effective_coordination_number": 5.25, "oxygen_bond_angstrom": 2.354, "share_of_its_oxygens_on_Si": 0.5, "share_of_its_oxygens_on_Hf": 0.83}}, "Si_O_Si_bridges": 42, "oxygens_on_one_Si": 12, "O_O_bonds": 0}, "structure_from_the_learned_potentials": {"cell_angstrom": [10.5, 10.5, 28.0], "elements": "O O O O Si O Si O O O O O Si O O Si Si Si O Si Si O O O Si O Si O O Si O O O Si O O O O O Si Si O O Si O O O O O Si Si O O O O O O Si Si O Si O O O Si Si O O Si O O Si O O Hf Hf O O O O O O O O O Hf Hf O Hf O Hf Hf Hf Hf O O Hf O Hf O O O O O O O O Hf Hf O Hf Hf Hf O O O Hf O O O O O O Hf O Hf O O O O O O Hf Hf O O O Hf O O O O Hf Hf Gd O O O O Gd Dy Dy O O", "tags": "1011000011011110101110010000111011011111000100010111010000001110010100101121121211222112121112222122121112122222112222212112111112122121111222121111111111", "positions_angstrom": [[3.03, 7.518, 10.76], [8.443, 6.073, 7.964], [0.477, 3.801, 16.565], [2.003, 8.87, 12.767], [9.724, 2.888, 8.445], [2.887, 0.908, 8.149], [4.263, 3.494, 7.117], [10.034, 6.24, 5.954], [0.716, 8.801, 10.326], [8.808, 0.641, 12.076], [4.219, 4.968, 6.45], [8.95, 6.457, 10.505], [3.254, 0.916, 9.728], [5.296, 6.042, 10.383], [9.327, 3.212, 12.269], [7.697, 0.242, 5.975], [9.721, 4.414, 13.367], [8.454, 5.959, 6.33], [5.02, 9.317, 11.901], [3.598, 3.534, 10.239], [1.564, 3.91, 15.318], [3.634, 6.554, 8.312], [2.22, 6.694, 6.148], [6.141, 0.953, 12.18], [1.938, 1.7, 7.063], [7.77, 4.581, 5.74], [6.352, 8.117, 6.234], [4.83, 7.526, 6.09], [7.366, 4.5, 9.753], [5.718, 10.457, 10.961], [9.944, 5.904, 12.761], [3.028, 2.708, 6.361], [8.925, 8.822, 9.068], [8.72, 5.354, 9.365], [8.655, 2.882, 7.258], [9.553, 1.979, 9.875], [2.446, 2.559, 15.189], [2.743, 2.225, 10.593], [2.705, 10.186, 10.571], [9.851, 1.8, 11.49], [7.491, 9.409, 8.618], [9.236, 10.458, 5.531], [0.541, 7.594, 8.049], [8.944, 9.787, 13.029], [6.641, 9.567, 5.502], [3.904, 3.24, 8.71], [10.012, 4.357, 9.08], [6.871, 9.802, 10.049], [6.643, 8.289, 7.817], [3.742, 6.332, 9.925], [6.158, 4.703, 10.84], [9.381, 8.483, 12.198], [7.672, 0.173, 7.609], [7.546, 9.608, 13.874], [0.144, 10.117, 7.816], [0.609, 8.67, 5.647], [5.844, 3.1, 6.946], [0.024, 8.908, 8.897], [0.727, 7.261, 6.448], [7.322, 1.73, 5.422], [8.877, 6.947, 12.054], [5.047, 3.522, 10.939], [2.907, 4.988, 10.386], [1.306, 0.767, 5.891], [0.179, 10.134, 6.186], [2.125, 8.822, 11.142], [0.671, 2.4, 7.864], [7.452, 6.887, 12.751], [3.73, 6.478, 6.715], [7.495, 7.1, 5.688], [4.852, 0.759, 9.85], [7.357, 3.101, 6.329], [7.289, 5.026, 17.602], [3.85, 0.878, 13.963], [7.361, 7.221, 22.149], [1.078, 3.478, 18.556], [4.724, 6.265, 13.68], [8.509, 1.971, 22.577], [2.167, 5.267, 18.575], [8.835, 3.722, 20.764], [4.921, 7.184, 16.918], [0.019, 8.848, 18.856], [3.258, 5.468, 22.575], [0.861, 3.718, 20.571], [0.822, 8.97, 22.53], [0.67, 0.318, 18.28], [8.282, 0.096, 15.698], [8.51, 8.969, 22.577], [5.92, 3.683, 18.434], [6.109, 3.723, 20.565], [5.354, 10.038, 13.744], [4.559, 2.173, 15.472], [3.677, 9.136, 16.986], [7.361, 3.721, 22.151], [3.264, 8.975, 22.574], [6.068, 8.972, 22.518], [4.7, 8.973, 21.044], [2.048, 1.87, 18.355], [9.952, 8.972, 21.055], [3.263, 1.972, 22.573], [7.242, 6.822, 15.537], [3.58, 3.721, 20.756], [7.144, 9.355, 17.195], [0.664, 4.025, 13.974], [7.111, 2.096, 17.608], [3.585, 7.222, 20.764], [4.461, 3.743, 16.956], [4.7, 1.973, 21.044], [7.364, 0.22, 22.151], [0.819, 1.973, 22.532], [9.952, 1.972, 21.056], [2.114, 3.72, 22.154], [5.976, 0.344, 18.336], [9.703, 0.361, 16.986], [8.833, 7.224, 20.759], [6.064, 5.472, 22.521], [2.114, 7.221, 22.155], [6.111, 7.22, 20.563], [0.863, 7.224, 20.57], [4.873, 5.388, 18.922], [3.584, 0.224, 20.757], [4.062, 8.857, 14.949], [4.623, 0.526, 16.832], [2.118, 0.221, 22.156], [1.953, 10.049, 16.934], [6.818, 7.135, 17.314], [8.615, 1.94, 15.068], [2.384, 7.423, 17.203], [8.51, 4.457, 14.457], [0.816, 5.476, 22.523], [4.969, 1.967, 19.028], [8.506, 5.474, 22.574], [4.697, 5.471, 21.046], [3.639, 5.632, 17.319], [6.068, 1.974, 22.518], [4.717, 9.252, 18.777], [10.109, 5.559, 18.836], [0.88, 7.025, 18.574], [5.765, 3.591, 14.608], [8.836, 0.221, 20.765], [0.862, 0.22, 20.575], [6.111, 0.22, 20.564], [6.527, 5.633, 14.013], [9.948, 5.474, 21.05], [1.636, 0.524, 13.852], [9.95, 10.107, 14.286], [10.03, 2.177, 18.892], [2.478, 5.267, 15.483], [6.257, 0.966, 14.945], [8.701, 3.38, 16.655], [2.977, 7.169, 14.07], [7.22, 2.45, 13.386], [6.833, 4.491, 12.288], [0.747, 1.386, 12.15]]}, "structure_after_r2SCAN": {"cell_angstrom": [10.5, 10.5, 28.0], "elements": "O O O O Si O Si O O O O O Si O O Si Si Si O Si Si O O O Si O Si O O Si O O O Si O O O O O Si Si O O Si O O O O O Si Si O O O O O O Si Si O Si O O O Si Si O O Si O O Si O O Hf Hf O O O O O O O O O Hf Hf O Hf O Hf Hf Hf Hf O O Hf O Hf O O O O O O O O Hf Hf O Hf Hf Hf O O O Hf O O O O O O Hf O Hf O O O O O O Hf Hf O O O Hf O O O O Hf Hf Gd O O O O Gd Dy Dy O O", "tags": "1011000011011110101110010000111011011111000100010111010000001110010100101121121211222112121112222122121112122222112222212112111112122121111222121111111111", "positions_angstrom": [[3.007, 7.5, 10.814], [8.443, 6.073, 7.964], [0.503, 3.915, 16.338], [1.959, 8.945, 12.721], [9.724, 2.888, 8.445], [2.887, 0.908, 8.149], [4.263, 3.494, 7.117], [10.034, 6.24, 5.954], [0.715, 8.805, 10.316], [8.756, 0.714, 12.03], [4.219, 4.968, 6.45], [8.917, 6.485, 10.456], [3.27, 0.93, 9.71], [5.287, 6.073, 10.361], [9.317, 3.277, 12.148], [7.697, 0.242, 5.975], [9.719, 4.488, 13.23], [8.454, 5.959, 6.33], [4.975, 9.354, 11.826], [3.608, 3.538, 10.243], [1.568, 4.025, 15.09], [3.634, 6.554, 8.312], [2.22, 6.694, 6.148], [6.112, 0.995, 12.098], [1.938, 1.7, 7.063], [7.77, 4.581, 5.74], [6.352, 8.117, 6.234], [4.83, 7.526, 6.09], [7.348, 4.496, 9.699], [5.71, 10.48, 10.899], [9.959, 5.995, 12.67], [3.028, 2.708, 6.361], [8.926, 8.822, 9.056], [8.714, 5.349, 9.353], [8.655, 2.882, 7.258], [9.546, 1.966, 9.84], [2.472, 2.694, 15.008], [2.765, 2.22, 10.6], [2.734, 10.158, 10.479], [9.85, 1.827, 11.456], [7.491, 9.409, 8.618], [9.236, 10.458, 5.531], [0.541, 7.594, 8.049], [8.881, 9.841, 12.95], [6.641, 9.567, 5.502], [3.904, 3.24, 8.71], [10.012, 4.357, 9.08], [6.879, 9.798, 10.043], [6.643, 8.289, 7.817], [3.727, 6.341, 9.924], [6.16, 4.744, 10.798], [9.359, 8.563, 12.108], [7.672, 0.173, 7.609], [7.457, 9.661, 13.748], [0.144, 10.117, 7.816], [0.609, 8.67, 5.647], [5.844, 3.1, 6.946], [0.024, 8.908, 8.897], [0.727, 7.261, 6.448], [7.322, 1.73, 5.422], [8.87, 7.022, 11.983], [5.059, 3.552, 10.941], [2.908, 4.988, 10.391], [1.306, 0.767, 5.891], [0.179, 10.134, 6.186], [2.118, 8.851, 11.115], [0.671, 2.4, 7.864], [7.459, 6.972, 12.702], [3.73, 6.478, 6.715], [7.495, 7.1, 5.688], [4.87, 0.782, 9.775], [7.357, 3.101, 6.329], [7.19, 5.128, 17.406], [3.858, 1.015, 13.802], [7.239, 7.397, 21.822], [1.105, 3.608, 18.287], [4.787, 6.328, 13.602], [8.387, 2.147, 22.25], [2.068, 5.46, 18.318], [8.713, 3.898, 20.437], [4.802, 7.355, 16.652], [-0.034, 9.026, 18.539], [3.137, 5.644, 22.248], [0.739, 3.894, 20.244], [0.7, 9.146, 22.203], [0.591, 0.467, 17.979], [8.163, 0.197, 15.537], [8.388, 9.145, 22.25], [5.793, 3.84, 18.143], [5.988, 3.899, 20.238], [5.316, 10.138, 13.634], [4.536, 2.298, 15.284], [3.538, 9.277, 16.717], [7.239, 3.897, 21.824], [3.143, 9.151, 22.247], [5.946, 9.148, 22.192], [4.579, 9.149, 20.717], [1.999, 1.956, 18.128], [9.83, 9.148, 20.728], [3.142, 2.148, 22.246], [7.201, 6.951, 15.465], [3.458, 3.897, 20.429], [7.025, 9.469, 17.052], [0.684, 4.067, 13.747], [6.946, 2.202, 17.367], [3.463, 7.398, 20.437], [4.333, 3.932, 16.699], [4.578, 2.149, 20.717], [7.242, 0.396, 21.824], [0.698, 2.149, 22.205], [9.83, 2.148, 20.729], [1.992, 3.896, 21.827], [5.834, 0.491, 18.079], [9.541, 0.586, 16.841], [8.711, 7.4, 20.432], [5.942, 5.648, 22.194], [1.992, 7.397, 21.828], [5.989, 7.396, 20.236], [0.741, 7.4, 20.243], [4.795, 5.586, 18.622], [3.462, 0.4, 20.43], [3.953, 8.986, 14.738], [4.485, 0.634, 16.582], [1.997, 0.397, 21.829], [1.804, 10.248, 16.491], [6.662, 7.248, 17.208], [8.571, 2.022, 14.888], [2.273, 7.606, 16.937], [8.54, 4.553, 14.348], [0.694, 5.652, 22.196], [4.829, 2.13, 18.727], [8.384, 5.65, 22.247], [4.576, 5.647, 20.719], [3.535, 5.819, 17.054], [5.946, 2.15, 22.191], [4.55, 9.398, 18.512], [9.987, 5.724, 18.534], [0.754, 7.171, 18.258], [5.804, 3.676, 14.486], [8.715, 0.397, 20.438], [0.741, 0.396, 20.248], [5.99, 0.396, 20.238], [6.579, 5.708, 13.956], [9.826, 5.65, 20.723], [1.622, 0.532, 13.925], [9.836, 10.134, 14.246], [9.98, 2.402, 18.569], [2.426, 5.421, 15.229], [6.236, 1.049, 14.824], [8.697, 3.426, 16.555], [3.004, 7.227, 13.829], [7.215, 2.527, 13.23], [6.878, 4.584, 12.222], [0.717, 1.368, 12.136]]}, "notes_on_the_results": {"known_limit": "Where our DFT code holds a lanthanide's 4f shell in the core, it uses pslibrary's PAW files with an added f projector. That projector was set by agreement with VASP, so a repeat in VASP isn't wholly independent. "}, "run_times": ["melt and quench of 2 cells with the learned potential PET-MAD, 64 runs (154 atoms): 1,922 to 4,210 s each on 4 vCPUs (AMD EPYC, Intel Xeon).", "r²SCAN relaxation in VASP, 128 runs (154 atoms): 624 to 10,352 s each on 16 vCPUs (AMD EPYC, Intel Xeon).", "HSE06 single point in VASP, 4 runs (154 atoms): 999 to 1,909 s each on 16 vCPUs (AMD EPYC, Intel Xeon)."]}